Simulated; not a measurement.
{"formula": "Co3SiH", "space_group": "Pm-3m", "property": "band gap", "method": {"name": "HSE06, without phonons or spin–orbit coupling", "program": "dft", "known_error": "In our tests HSE06 closed several narrow gaps, of up to 0.3 eV, and an optical one of 0.75 eV. A zero can also be false where the real crystal has a lower symmetry."}, "notes": ["The run keeps the crystal's symmetry, so it could miss a gap that needs orbitals or charges to order."], "caution": "Some of these results are doubtful; see the notes after them.", "structure": {"cell": {"a": 3.499}, "sites": [["Co", "3c", 0, 0.5, 0.5], ["Si", "1a", 0, 0, 0], ["H", "1b", 0.5, 0.5, 0.5]], "relaxed_in": "r²SCAN", "starting_structure": "a calculated one from the Open Quantum Materials Database"}, "values": {"band_gap_eV": 0.0, "sizes_of_the_largest_moments_within_atomic_spheres_μB": {"Co": 1.41}}, "ground_state": {"method": "r²SCAN", "program": "dft", "energy_above_hull_meV_per_atom": 77, "band_gap_eV": 0.0, "magnetic_order": "antiferromagnetic"}, "notes_on_the_results": {"notes": ["The moments change markedly in HSE06: one on Co is 1.41 μB, against 0.54 μB in r²SCAN.", "In a metal a hybrid usually overstates the moments of d electrons, so the larger moment needn't be the right one.", "The remaining notes are on the crystal's structure and ground state.", "Another structure of this formula, one from OQMD in space group I4/mcm, lies 32 meV per atom below the crystal.", "DFT often gives a metal weak moments that the real one lacks, so this one's may not be real.", "In its magnetic order, a distortion strains the crystal by up to 1.0%, which is averaged out in the structure that is given."]}, "run_times": {"this_property": ["HSE06 single point with band energies (10 atoms, 216 k-points, bands at 11 k-points, spin-polarised): 28 s on 16 vCPUs (AMD EPYC).", "PBEsol+U single point, 3 runs (10 atoms, 36 k-points, spin-polarised): 4 to 7 s each on 4 vCPUs (Intel Xeon), summing to 16 s.", "PBEsol+U search for the lowest filling of the orbitals (10 atoms, 36 k-points, spin-polarised, light settings): 68 s on 4 vCPUs (Intel Xeon).", "HSE06 single point with band energies, with its SCF unconverged, 2 runs (10 atoms, 216 k-points, bands at 11 k-points, spin-polarised): 68 s to 2.3 min each on 16 vCPUs (Intel Xeon).", "Together these used 69 vCPU-minutes."]}}